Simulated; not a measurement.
{"series": "Sn on Al in AlN", "what_changes": "the dopant's concentration, and with it the shape of its ordered array", "about": "These values are gathered from the members' own records, and the series may have further members that aren't given here. A pair of members is compared in the methods that have both. The methods disagree on it if two put it in opposite orders, each by more than any stated margin, and it's otherwise too close to tell if one is within that margin. Signs are counted likewise. A percentage is null where the mean size is within the margin. Agreement between methods doesn't show that they're right.", "quantities": [{"quantity": "free electrons for each dopant, with holes negative", "methods_and_checks": ["Plane-wave PAW calculations in VASP 6.6.1 (our patched build) of ordered supercells with the undoped lattice, on r²SCAN's structures (with rVV10 in a layered host), with no spin–orbit coupling. Our own script unfolds their bands onto the host's."], "members": [{"member": "1.39% of the Al sites (6.7×10²⁰ cm⁻³)", "note": "In r²SCAN, TASK and LAK it has a moment. In r²SCAN, TASK and LAK a band edge isn't well defined.", "r²SCAN": 0.0, "TASK": 0.0, "LAK": 0.0}, {"member": "2.78% of the Al sites (1.3×10²¹ cm⁻³)", "note": "In HSE06, r²SCAN, TASK and LAK it has a moment. In HSE06, r²SCAN, TASK and LAK a band edge isn't well defined.", "HSE06": 0.0, "r²SCAN": 0.0, "TASK": 0.0, "LAK": 0.0}, {"member": "6.25% of the Al sites (3.0×10²¹ cm⁻³)", "note": "In HSE06, r²SCAN, TASK and LAK it has a moment. In r²SCAN and TASK its carriers are neither clearly free nor clearly bound. In HSE06, r²SCAN, TASK and LAK a band edge isn't well defined.", "HSE06": 0.0, "LAK": 0.0}], "agreement": {"margin": 0.15, "all methods": {"on_each_member's_sign": {"agree": 0, "disagree": 0, "too_close_to_tell": 3}, "on_each_pair's_order": {"agree": 0, "disagree": 0, "too_close_to_tell": 2}}, "r²SCAN against LAK": {"on_each_member's_sign": {"agree": 0, "disagree": 0, "too_close_to_tell": 2}, "on_each_pair's_order": {"agree": 0, "disagree": 0, "too_close_to_tell": 1}, "mean_difference": 0.0, "mean_absolute_difference_as_percent_of_the_mean_size": null, "mean_absolute_difference_in_changes_between_members_as_percent_of_their_mean_size": null}, "TASK against LAK": {"on_each_member's_sign": {"agree": 0, "disagree": 0, "too_close_to_tell": 2}, "on_each_pair's_order": {"agree": 0, "disagree": 0, "too_close_to_tell": 1}, "mean_difference": 0.0, "mean_absolute_difference_as_percent_of_the_mean_size": null, "mean_absolute_difference_in_changes_between_members_as_percent_of_their_mean_size": null}, "HSE06 against LAK": {"on_each_member's_sign": {"agree": 0, "disagree": 0, "too_close_to_tell": 2}, "on_each_pair's_order": {"agree": 0, "disagree": 0, "too_close_to_tell": 1}, "mean_difference": 0.0, "mean_absolute_difference_as_percent_of_the_mean_size": null, "mean_absolute_difference_in_changes_between_members_as_percent_of_their_mean_size": null}}}, {"quantity": "the gap between the cell's own filled and empty bands, at the undoped lattice, in eV", "methods_and_checks": ["Plane-wave PAW calculations in VASP 6.6.1 (our patched build) of ordered supercells with the undoped lattice, on r²SCAN's structures (with rVV10 in a layered host), with no spin–orbit coupling. Our own script unfolds their bands onto the host's. It's over the k-points that were run, and counts the dopant's own bands. It's negative where they overlap, and isn't given where the carriers are clearly free or a band is partly filled."], "members": [{"member": "1.39% of the Al sites (6.7×10²⁰ cm⁻³)", "note": "In r²SCAN, TASK and LAK it has a moment. In r²SCAN, TASK and LAK a band edge isn't well defined.", "r²SCAN": 0.583, "TASK": 0.837, "LAK": 0.939}, {"member": "2.78% of the Al sites (1.3×10²¹ cm⁻³)", "note": "In HSE06, r²SCAN, TASK and LAK it has a moment. In HSE06, r²SCAN, TASK and LAK a band edge isn't well defined.", "HSE06": 0.962, "r²SCAN": 0.454, "TASK": 0.722, "LAK": 0.831}, {"member": "6.25% of the Al sites (3.0×10²¹ cm⁻³)", "note": "In HSE06, r²SCAN, TASK and LAK it has a moment. In r²SCAN and TASK its carriers are neither clearly free nor clearly bound. In HSE06, r²SCAN, TASK and LAK a band edge isn't well defined.", "HSE06": 0.312, "r²SCAN": -0.204, "TASK": 0.039, "LAK": 0.26}], "agreement": {"margin": 0.01, "all methods": {"on_each_member's_sign": {"agree": 2, "disagree": 1}, "on_each_pair's_order": {"agree": 3, "disagree": 0}}, "TASK against r²SCAN": {"on_each_member's_sign": {"agree": 2, "disagree": 1}, "on_each_pair's_order": {"agree": 3, "disagree": 0}, "mean_difference": 0.255, "mean_absolute_difference_as_percent_of_the_mean_size": 61.6, "mean_absolute_difference_in_changes_between_members_as_percent_of_their_mean_size": 3.2}, "LAK against r²SCAN": {"on_each_member's_sign": {"agree": 2, "disagree": 1}, "on_each_pair's_order": {"agree": 3, "disagree": 0}, "mean_difference": 0.399, "mean_absolute_difference_as_percent_of_the_mean_size": 96.5, "mean_absolute_difference_in_changes_between_members_as_percent_of_their_mean_size": 13.7}, "HSE06 against r²SCAN": {"on_each_member's_sign": {"agree": 1, "disagree": 1}, "on_each_pair's_order": {"agree": 1, "disagree": 0}, "mean_difference": 0.512, "mean_absolute_difference_as_percent_of_the_mean_size": 155.6, "mean_absolute_difference_in_changes_between_members_as_percent_of_their_mean_size": 1.2}}}, {"quantity": "the lattice's mean linear strain over the dopants' density, in Å³", "methods_and_checks": ["r²SCAN in VASP 6.6.1 (our patched build): the stress of an ordered supercell, relaxed at the undoped lattice, over the host's stiffness. Against measured lattices, for 17 dopants in Si, Ge, diamond, GaAs, GaSb and two oxides, the median error in the strain over the dopants' density was 0.25 Å³, or 9%, with every sign right, which passed our check. In those oxides, Nb's in SrTiO₃ was 1% too large, and Sn's in In₂O₃ 37% too small. It has no layered host."], "members": [{"member": "1.39% of the Al sites (6.7×10²⁰ cm⁻³)", "note": "In r²SCAN, TASK and LAK it has a moment. In r²SCAN, TASK and LAK a band edge isn't well defined.", "r²SCAN": 3.95}, {"member": "2.78% of the Al sites (1.3×10²¹ cm⁻³)", "note": "In HSE06, r²SCAN, TASK and LAK it has a moment. In HSE06, r²SCAN, TASK and LAK a band edge isn't well defined.", "r²SCAN": 3.91}, {"member": "6.25% of the Al sites (3.0×10²¹ cm⁻³)", "note": "In HSE06, r²SCAN, TASK and LAK it has a moment. In r²SCAN and TASK its carriers are neither clearly free nor clearly bound. In HSE06, r²SCAN, TASK and LAK a band edge isn't well defined.", "r²SCAN": 3.96}]}]}